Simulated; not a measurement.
{"formula": "La12AgAl3", "space_group": "P4/mmm", "property": "plasma frequency and Fermi velocity", "method": {"name": "r²SCAN", "program": "The DFT code and BoltzTraP2 26.3.1", "known_error": "In our tests on 28 metals, its plasma frequencies missed the measured ones by 13% in the median and were mostly too high, most of all in the magnets Fe and FeSn, at 1.7 and 2.6 times the measured."}, "notes": ["BoltzTraP2 interpolated the bands from 5103 irreducible k-points. The sums over the Fermi surface are at 300 K, without spin–orbit coupling. The plasma frequency is Drude's, unscreened. All electrons are taken to have one mean free path λ, which isn't calculated. Correlations that make electrons heavier are left out."], "structure": {"cell": {"a": 4.986, "c": 19.955}, "sites": [["La", "1a", 0, 0, 0], ["La", "1b", 0, 0, 0.5], ["La", "2g", 0, 0, 0.2492], ["La", "4i", 0, 0.5, 0.1272], ["La", "4i", 0, 0.5, 0.3751], ["Ag", "1c", 0.5, 0.5, 0], ["Al", "1d", 0.5, 0.5, 0.5], ["Al", "2h", 0.5, 0.5, 0.2483]], "relaxed_in": "r²SCAN", "starting_structure": "a calculated one from the Alexandria database"}, "values": {"plasma_frequency_eV": 3.22, "rms_fermi_velocity_1e5_m_per_s": 3.09, "resistivity_times_mean_free_path_1e-16_ohm_m2": 16.2, "lowest_plasma_frequency_eV": 2.86, "highest_plasma_frequency_eV": 3.38, "resistivity_times_mean_free_path_along_best_axis_1e-16_ohm_m2": 14.9, "resistivity_times_mean_free_path_along_worst_axis_1e-16_ohm_m2": 19.6}, "ground_state": {"method": "r²SCAN", "program": "dft", "energy_above_hull_meV_per_atom": 59, "magnetic_order": "none"}, "notes_on_the_results": {"notes": ["The plasma frequency is 3.38 eV in the ab plane and 2.86 along c, with a root mean square of 3.22. On their own k-mesh, these sums have 1.29 states per eV and atom at the Fermi level.", "The resistivity times λ is 14.9 × 10⁻¹⁶ Ω m² in the ab plane and 19.6 along c, with a harmonic mean of 16.2."]}, "run_times": {"this_property": ["r²SCAN single point with band energies, 18 runs (16 atoms, 98 k-points): from 15 s (bands at 30 k-points) to 2.7 min (bands at 1,021 k-points) on 16 vCPUs (AMD EPYC), summing to 26 min.", "BoltzTraP2, band interpolation and Boltzmann transport, 6 runs (16 atoms): from 2 s (15 bands, 30 irreducible k-points) to 31 s (16 bands, 1,890 irreducible k-points) on 4 vCPUs (AMD EPYC), summing to 50 s.", "BoltzTraP2, band interpolation and Boltzmann transport (16 atoms, 16 bands, 5,103 irreducible k-points): 2.2 min on 32 vCPUs (AMD EPYC).", "Together these used 8.3 vCPU-hours."]}}